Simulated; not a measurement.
{"formula": "C10H8BCl2N2", "space_group": "P-1", "property": "Bader charges", "method": {"name": "r²SCAN+rVV10, with Bader's analysis of the density", "program": "our DFT code", "known_error": "In our tests on over 100 crystals, our DFT code's and VASP's mean charges of an element differed by 0.01 e in the median, and by about 0.3 e at most, in perchlorates, where our DFT code's match a calculation with all the electrons."}, "notes": ["Sites are numbered by element in the order of the structure's list, and are given only where an element's atoms differ by 0.05 e or more.", "A Bader charge is not an oxidation state: in a salt it's usually smaller, and in an alloy it also counts how the atoms share the space.", "Our own script averages the atoms' charges, and gives any maximum of the density on a bond between two like atoms of a non-metal or metalloid to those atoms."], "caution": "The crystal's structure or ground state is in some doubt; see the notes after the results.", "values": {"mean_charges_e": {"C": 0.17, "H": 0.09, "B": 2.17, "N": -1.57, "Cl": -0.72}, "charges_of_unlike_sites_e": {"C1": 0.0, "C2": 0.45, "C3": -0.02, "C4": 0.01, "C5": 0.39, "C6": 0.39, "C7": 0.01, "C8": 0.47, "C9": -0.03, "C10": 0.01}, "mean_basin_volumes_Å3": {"C": 10.3, "H": 6.4, "B": 2.0, "N": 11.6, "Cl": 31.8}}, "structure": {"cell": {"a": 6.831, "b": 8.61, "c": 9.281, "alpha": 68.48, "beta": 77.07, "gamma": 85.9}, "sites": [["C", "2i", 0.153, 0.2011, 0.3843], ["C", "2i", 0.1732, 0.3663, 0.3601], ["C", "2i", 0.1715, 0.1509, 0.2533], ["C", "2i", 0.2049, 0.2699, 0.1016], ["C", "2i", 0.2235, 0.4366, 0.0808], ["C", "2i", 0.2665, 0.5818, 0.9415], ["C", "2i", 0.2943, 0.6045, 0.7823], ["C", "2i", 0.33, 0.8713, 0.8752], ["C", "2i", 0.3421, 0.7623, 0.6691], ["C", "2i", 0.3608, 0.897, 0.7173], ["H", "2i", 0.1239, 0.1115, 0.5045], ["H", "2i", 0.1619, 0.4116, 0.4561], ["H", "2i", 0.1571, 0.0205, 0.2705], ["H", "2i", 0.2181, 0.2359, -0.0015], ["H", "2i", 0.278, 0.4986, 0.7494], ["H", "2i", 0.34, 0.9701, 0.9191], ["H", "2i", 0.3599, 0.7814, 0.5448], ["H", "2i", 0.3985, 1.0217, 0.6319], ["B", "2i", 0.2279, 0.6695, 0.1641], ["N", "2i", 0.2082, 0.4824, 0.2117], ["N", "2i", 0.284, 0.7172, 0.9857], ["Cl", "2i", 0.0221, 0.2333, 0.7754], ["Cl", "2i", 0.4138, 0.7346, 0.2511]], "relaxed_in": "r²SCAN+rVV10", "starting_structure": "a measured one from the Crystallography Open Database"}, "ground_state": {"method": "r²SCAN+rVV10", "program": "our DFT code", "energy_above_hull_meV_per_atom": 233, "magnetic_order": "none"}, "notes_on_the_results": {"notes": ["The remaining notes are on the crystal's structure and ground state.", "In r²SCAN+rVV10, a gap as narrow as this crystal's is often half the real one, or less."]}, "run_times": {"this_property": ["Our DFT code, r²SCAN+rVV10 single point with Bader charges (46 atoms, 96 k-points): 43 s on 16 vCPUs (AMD EPYC)."]}}